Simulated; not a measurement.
{"formula": "Mg2V(PO4)(P2O7)", "space_group": "P2_1/c", "property": "refractive index and optical absorption", "method": {"name": "r²SCAN+U by independent particles, moved to HSE06's gap, without excitons, local fields, phonons or spin–orbit coupling", "program": "dft", "known_error": "We have no test on magnets, and in our tests on 54 other crystals with direct gaps over 1.2 eV, it missed the refractive index measured below the gap by 3% on average."}, "notes": ["In a magnet one shift for all transitions is crude, and those within an ion's own shell, which colour many such crystals, are missing.", "The onsets share the error of HSE06's gap. In our tests on seven magnetic oxides of Ti or V, HSE06's gap was 0.9 to 2.2 eV wider than the measured one.", "Coordinates of k are in the reciprocal axes of the conventional cell.", "The remaining notes are on the crystal's structure and ground state.", "In our tests on oxides, the gap in r²SCAN with a U missed measured ones by 0.5 eV on average, and was about as often too wide as too narrow.", "r²SCAN+U can choose the wrong magnetic order, or give one to a crystal that really has none."], "caution": "Some of these results are doubtful; see the notes after them.", "structure": {"cell": {"a": 6.29, "b": 7.03, "c": 17.918, "beta": 98.47}, "sites": [["Mg", "4e", 0.1012, 0.1026, 0.0758], ["Mg", "4e", 0.1578, 0.0404, 0.7381], ["V", "4e", 0.4342, 0.665, 0.1263], ["P", "4e", 0.091, 0.1864, 0.4079], ["P", "4e", 0.3092, 0.037, 0.2163], ["P", "4e", 0.3278, 0.671, 0.9432], ["O", "4e", 0.0457, 0.1589, 0.9633], ["O", "4e", 0.116, 0.6072, 0.137], ["O", "4e", 0.1504, 0.574, 0.7549], ["O", "4e", 0.1781, 0.6905, 0.3993], ["O", "4e", 0.1918, 0.0177, 0.46], ["O", "4e", 0.2111, 0.2252, 0.1855], ["O", "4e", 0.2456, 0.2514, 0.355], ["O", "4e", 0.349, 0.5643, 0.6425], ["O", "4e", 0.4154, 0.7427, 0.0215], ["O", "4e", 0.4677, 0.5688, 0.2344], ["O", "4e", 0.4927, 0.0984, 0.5976]], "relaxed_in": "r²SCAN+U (U = 1 eV on V)", "starting_structure": "a calculated one from the Materials Project"}, "values": {"refractive_index_at_long_wavelengths": 1.65, "electronic_permittivity": 2.72, "refractive_index_at_589_nm": 1.67, "refractive_index_at_589_nm_by_polarisation": {"at 3° from a": 1.64, "along b": 1.66, "nearly perpendicular to the ab plane": 1.69}, "birefringence_at_long_wavelengths": 0.043, "birefringence_at_589_nm": 0.05, "abbe_number": 53, "onset_of_direct_absorption_at_1_per_μm_eV": 3.54, "onset_above_band_gap_eV": 0.17, "onset_of_direct_absorption_at_10_per_μm_eV": 4.95, "direct_absorption_at_589_nm_per_μm": 0, "efficiency_of_an_ideal_solar_cell_0.5_μm_thick_by_direct_absorption_percent": 0.6}, "ground_state": {"method": "r²SCAN+U", "program": "dft", "energy_above_hull_meV_per_atom": 75, "magnetic_order": "ferromagnetic", "kind_of_order_is_decided_in_this_method": false}, "notes_on_the_results": {"notes": ["Every transition is moved up by 1.62 eV, which makes the least direct gap 3.37 eV, as in HSE06. That is also its band gap.", "The transition across r²SCAN+U's least direct gap, at a point near k = (0.4, 0, 0.12), is forbidden or nearly so: its Kane energy 2|p|²/m is under 0.01 eV. No transition at that point up to 3.0 eV higher has a mean Kane energy of 1 eV.", "Some polarisation reaches 1 per μm at 3.52 eV, but from 3.72 to 4.73 eV none does, and only at 5.26 eV do they all. The first polarisation lies nearly perpendicular to the ab plane and the last along a, 88° apart. In between, the strongest absorption falls back to 0.00 per μm, at 3.94 eV.", "Up to 10 eV, the mean ε₂, smoothed by 0.1 eV, has peaks of 0.47 at 5.0 eV, 0.45 at 6.2 eV and 1.6 at 9.6 eV.", "A weaker band lies below the main absorption, and the onset at 1 per μm may be either's.", "The remaining notes are on the crystal's structure and ground state.", "The magnetic order is undecided, since the lowest states are too close to rank with confidence.", "The gap depends on the order: in r²SCAN+U and on the same k-points, another state, with opposed spins and no net moment, has a gap that is 0.12 eV wider."]}, "run_times": {"this_property": ["HSE06 single point with band energies (68 atoms, 12 k-points, bands at 8 k-points, spin-polarised): 2.2 min on 32 vCPUs (Intel Xeon).", "r²SCAN+U single point with independent-particle optics (68 atoms, 48 k-points, 12-point k-mesh for the optics, 431 bands, k·p interpolation between the k-points, spin-polarised): 2.9 min on 16 vCPUs (Intel Xeon).", "r²SCAN+U single point with independent-particle optics (68 atoms, 48 k-points, 1 k-point for the optics, 111 empty bands, spin-polarised): 14 min on 16 vCPUs (Intel Xeon).", "Together these used 5.7 vCPU-hours."]}}